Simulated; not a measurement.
{"defect": "interstitial O", "stack": "monoclinic ZrO₂(010) between TiN(001) electrodes with 5.5 more O per nm²", "series": ["Interstitial O, in a stack of monoclinic ZrO₂(010) between TiN(001) electrodes with 5.5 more O per nm², by its depth", "Interstitial O at the interface, for monoclinic ZrO₂ between electrodes, by the electrode", "Interstitials at interface 2, in a stack of monoclinic ZrO₂(010) between TiN(001) electrodes with 5.5 more O per nm², by the element"], "model": "The clean cell has 300 atoms and an area of 108 Å², with sides of 10.7 and 10.8 Å. It repeats the electrode and the oxide with no vacuum, so it's a shorted capacitor with two interfaces, whose outer planes of metal are 22.0 Å apart. The electrode is 5 atomic planes of rock-salt TiN(001). It's strained by +3.3% and −2.3% in the plane, to fit the oxide, which has r²SCAN's lattice. The oxide has 6 O atoms beyond its formula for each interface. From interface 1 to 2, its planes of 8 cations have 14, 16, 16, 16, 16, 16, 16 and 14 O atoms before, between and after them. The learned potential PET-MAD annealed its faces from 2200 K, with springs that kept the electrode whole and the layers from mixing. r²SCAN took the lowest of 3 such stacks, tried 14 local disturbances on it (none of the last round lowered it by over 0.06 eV), and relaxed its atoms and period. It is one model, and a real interface has many structures.", "method": "Plane-wave PAW DFT, with waves that fade out about a cutoff of 510 eV and end at 561, a shifted 2×2×1 k-mesh and 0.2 eV of Gaussian smearing, extrapolated to none. The meta-GGA r²SCAN relaxed all the atoms. The screened hybrid HSE06, the meta-GGA LAK and the GGA PBEsol are single points on its structures. Each functional's last run had a search for lower electronic states, and a free spin unless a note says otherwise. A hybrid gives the oxide the widest gap of these, and is the least suited to the metal. The learned potential PET-MAD tried it in 14 voids of this region, and relaxed 28 more starts around the best. r²SCAN relaxed 5 of the resulting forms. Before r²SCAN's lowest form was chosen, another learned potential relaxed 64 distortions of the best so far, and r²SCAN relaxed 1 of the new forms that it gave. The lattice is the clean stack's. Every formation energy includes r²SCAN's step to a 4×4×1 mesh, which is −0.04 eV. The oxide's band edges are its bulk's in the same functional, lined up by the potential at its inner atoms. The cell is neutral, so any charge on the defect comes from the electrodes, whose Fermi level sets it. Every value is for this cell's 9.2 × 10¹³ defects per cm², with no correction to a lone defect. Inside the oxide that density favours smaller charges, lowers a positive defect's levels and raises a negative one's. No value has vibrations or temperature.", "known_errors": "Against 10 measured barriers for electrons, in stacks with stoichiometric interfaces, HSE06 was 1.34 eV off on average (42% of their size), mostly too low. That failed our check, as it did no better between like cases than predicting no change. Against 8 measured barriers for electrons, in stacks with oxidised interfaces, HSE06 was 0.80 eV off on average (25% of their size), mostly too low. That failed our check, as it did no better between like cases than predicting no change. A defect's shift of the barrier had the measured sign in 9 of 9 cases in HSE06, as a median over sites, though 7 of those medians were under 0.1 eV. No formation energy or size of a shift was checked. Where this model's barriers differ from a real gate's, a defect inside the oxide can take another charge there, and its energy differs by about its charge times that. In r²SCAN, doubling the cell's area (at one k-point) lowered the formation energies of charged defects inside the oxide by 0.07 to 0.21 eV in HfO₂ (four cases, averaging 3.5% of their mean size) and by 0.4 to 0.5 eV in SiO₂ (three, 23%). It moved two in amorphous Al₂O₃ by −0.1 and +0.7 eV, the second of which had rebuilt the small cell's glass, and two at an interface by up to 0.06 eV. A harder search, from other random starts, agreed within 0.02 eV in 22 of 23 sampled cases, and lowered one O vacancy in a glass by 1.4 eV (23%). Both used only PET-MAD. Further starts from another learned potential lowered 5 of 50 cases by over 0.1 eV, by a median of 0.4 eV (19%) and up to 4.8, and the method says whether this case had those. No search annealed, so a lower form can still be missed, above all in a glass.", "notes": ["In r²SCAN the bonding also changed over 5 Å from the defect (Ti18–O286), which is particular to this model, and the bands' shifts include that dipole. Atoms there moved by up to 0.7 Å, so in another cell the energy could differ by half an eV or more."], "conventions": "A formation energy exchanges atoms with O₂ molecules. Edges and peaks count from the Fermi level, and the near atoms' places from the defect, with z rising through the oxide from interface 1 to 2. The barrier runs from the Fermi level to the oxide's conduction edge. The bands' shift fades towards a far electrode because the two are shorted. The barrier's shift follows that of the bands back to the nearer interface, and a positive one raises the electrode's effective work function. A peak is one in the density of Kohn–Sham states on the oxide's atoms near the defect, between −5 and +2.8 eV, and isn't a charge transition level. An orbital of both spins that lay wholly on those atoms would count as two states.", "formation_energy_eV": {"HSE06": -1.6, "LAK": -1.95, "r²SCAN": -1.87, "PBEsol": -1.53}, "electron_barrier_of_the_clean_interface_eV": {"HSE06": 1.81, "LAK": 1.55, "r²SCAN": 1.52, "PBEsol": 1.3}, "shift_of_that_barrier_eV": {"HSE06": 0.06, "LAK": 0.06, "r²SCAN": 0.06, "PBEsol": 0.06}, "agreement_of_the_functionals": {"formation_energy": "the same sign in all, with a spread of 0.42 eV, or 24% of its mean size", "shift_of_the_barrier": "the same sign in all, with a spread of 0.00 eV"}, "relaxed_structure": {"r²SCAN": {"bonds_angstrom": {"O301": {"Ti16": 1.76, "Zr273": 2.0}}, "new_bonds_between_host_atoms_angstrom": {"Ti18–O286": 2.44, "Ti22–O298": 2.07, "Ti23–O285": 1.81, "Zr279–O285": 2.2}, "broken_bonds_angstrom": {"Ti16–O285": 3.22, "Ti23–N41": 3.14}, "largest_move_of_a_host_atom_angstrom": {"within 5 Å": 2.2, "beyond": 0.73}, "near_atoms_angstrom": {"O301": [0.0, 0.0, 0.0], "Ti16": [0.08, -0.17, 1.75], "Zr273": [1.13, -0.59, -1.54], "O285": [0.6, -2.39, -0.53], "O281": [2.4, 1.04, 0.09], "O287": [-1.4, 2.39, 0.05], "N4": [0.46, 1.81, 2.07], "N5": [-1.97, 0.16, 2.02], "O296": [-2.33, -1.69, -0.1], "O257": [0.06, 0.52, -2.97], "N11": [2.11, -0.78, 2.05], "N12": [-0.21, -2.42, 1.96], "Ti23": [1.61, -2.68, 0.95], "Ti8": [-1.61, 2.25, 1.84], "O267": [-0.39, -1.93, -2.7], "O298": [2.94, -1.62, -0.09], "Ti17": [-2.28, -1.83, 1.74]}}}, "other_minima_without_the_electronic_search": {"r²SCAN": [{"eV_higher": 0.24, "bonded_to": "one Ti and one Zr"}, {"eV_higher": 0.47, "bonded_to": "two Zr and one Ti"}, {"eV_higher": 0.57, "bonded_to": "two Ti and two Zr"}]}, "electrons": {"HSE06": {"oxide_edges_nearest_the_defect_in_the_clean_stack_eV": {"valence": -3.4, "conduction": 1.81}, "those_edges_as_the_layer_of_defects_shifts_them_eV": {"valence": -3.33, "conduction": 1.88}, "peaks_that_it_adds_in_that_gap": "none found", "bader_electrons_gained_by_the_electrode": -0.92, "bader_charges": {"O301": -1.14, "Ti16": 2.1, "Zr273": 2.72}, "their_changes_from_the_clean_stack": {"Ti16": -0.01, "Zr273": 0.0}, "spin_on_the_near_atoms_muB": 0.0, "shift_of_the_oxide's_bands_eV_by_distance_from_that_interface": {"5 Å": 0.06, "8 Å": 0.04, "11 Å": 0.03, "15 Å": 0.02, "18 Å": 0.01}}, "LAK": {"oxide_edges_nearest_the_defect_in_the_clean_stack_eV": {"valence": -2.73, "conduction": 1.55}, "those_edges_as_the_layer_of_defects_shifts_them_eV": {"valence": -2.66, "conduction": 1.63}, "peaks_that_it_adds_in_that_gap": [{"eV": -2.55, "state": "filled", "states_on_the_near_atoms": 1.0, "mostly_on": ["O301", "O285"]}], "bader_electrons_gained_by_the_electrode": -0.9, "bader_charges": {"O301": -1.13, "Ti16": 2.1, "Zr273": 2.71}, "their_changes_from_the_clean_stack": {"Ti16": -0.01, "Zr273": -0.01}, "spin_on_the_near_atoms_muB": 0.0, "shift_of_the_oxide's_bands_eV_by_distance_from_that_interface": {"5 Å": 0.06, "8 Å": 0.04, "11 Å": 0.03, "15 Å": 0.02, "18 Å": 0.02}}, "r²SCAN": {"oxide_edges_nearest_the_defect_in_the_clean_stack_eV": {"valence": -2.64, "conduction": 1.52}, "those_edges_as_the_layer_of_defects_shifts_them_eV": {"valence": -2.56, "conduction": 1.59}, "peaks_that_it_adds_in_that_gap": [{"eV": -2.45, "state": "filled", "states_on_the_near_atoms": 1.0, "mostly_on": ["O301", "O285"]}], "bader_electrons_gained_by_the_electrode": -0.87, "bader_charges": {"O301": -1.11, "Ti16": 2.04, "Zr273": 2.67}, "their_changes_from_the_clean_stack": {"Ti16": -0.01, "Zr273": 0.0}, "spin_on_the_near_atoms_muB": 0.0, "shift_of_the_oxide's_bands_eV_by_distance_from_that_interface": {"5 Å": 0.06, "8 Å": 0.04, "11 Å": 0.03, "15 Å": 0.02, "18 Å": 0.02}}, "PBEsol": {"oxide_edges_nearest_the_defect_in_the_clean_stack_eV": {"valence": -2.29, "conduction": 1.3}, "those_edges_as_the_layer_of_defects_shifts_them_eV": {"valence": -2.22, "conduction": 1.37}, "peaks_that_it_adds_in_that_gap": "none found", "bader_electrons_gained_by_the_electrode": -0.83, "bader_charges": {"O301": -1.05, "Ti16": 1.93, "Zr273": 2.56}, "their_changes_from_the_clean_stack": {"Ti16": -0.01, "Zr273": 0.0}, "spin_on_the_near_atoms_muB": 0.0, "shift_of_the_oxide's_bands_eV_by_distance_from_that_interface": {"5 Å": 0.06, "8 Å": 0.04, "11 Å": 0.03, "15 Å": 0.02, "18 Å": 0.02}}}, "run_times": ["survey of an interstitial's places with the learned potential PET-MAD (301 atoms): 173 s on 16 vCPUs (AMD EPYC).", "search of the defect's forms with the learned potential PET-MAD (301 atoms): 493 s on 16 vCPUs (AMD EPYC).", "relaxation with r²SCAN, 8 runs (300 to 301 atoms): 106 to 980 s each on 16 vCPUs (AMD EPYC, Intel Xeon).", "single point with r²SCAN, 4 runs (300 to 301 atoms): 220 to 1,042 s each on 32 vCPUs (AMD EPYC).", "relaxations with a learned potential, and not DFT (301 atoms): 12 s on one shared H100.", "single point with HSE06, 2 runs (300 to 301 atoms): 459 to 890 s each on one H200.", "single point with LAK, 2 runs (300 to 301 atoms): 577 to 1,252 s each on 32 vCPUs (AMD EPYC).", "single point with PBEsol, 2 runs (300 to 301 atoms): 418 to 685 s each on 32 vCPUs (AMD EPYC)."]}